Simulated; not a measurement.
{"formula": "AgRhO2", "space_group": "R-3m", "property": "surface energy and band edges", "of": {"face": "(0 0 0 1)", "terminations": ["Ag, with O at 2.10 Å beneath it as cut", "O, with Rh at 1.01 Å beneath it as cut"]}, "method": {"name": "r²SCAN on a slab, with HSE06 for the band edges that are marked so", "program": "dft", "known_error": "In our tests on ten faces, ionisation energies were on average 0.4 eV off in HSE06 and 0.8 in r²SCAN, and up to 1.1 and 1.7 too low (MgO), and seven faces' affinities 0.3 and 0.4 eV off on average, and up to 0.9 and 1.2; the surface energy is untested."}, "notes": ["The band edges given are the crystal's own.", "The surface stress is rough: in our test on one face of a metal, it went from 0.8 to 1.9 N/m with the mesh and the thickness.", "The cut breaks 12.2 Ag–O (2.10 Å) bonds per nm², for the two new faces together.", "The slab's two sides differ, so its energy and stress are their means, and any pair of numbers is in the order of the terminations.", "The slab is bare and stoichiometric. A learned potential (PET-OMat) chose its cut and starting positions, from which r²SCAN relaxed it, with its middle held. A reconstruction may have been missed.", "The remaining notes are on the crystal's structure and ground state.", "r²SCAN puts Cu's and Ag's filled d levels too high, so such a compound's gap is typically 0.8 to 1.5 eV too narrow, and can close."], "caution": "Some of these results are doubtful; see the notes after them.", "structure": {"cell": {"a": 3.075, "c": 18.684}, "sites": [["Ag", "3a", 0, 0, 0], ["Rh", "3b", 0, 0, 0.5], ["O", "6c", 0, 0, 0.1126]], "relaxed_in": "r²SCAN", "starting_structure": "a calculated one from the Materials Project", "slab": {"atoms": 16, "thickness_A": 24.9, "surface_cell": {"a": 3.07, "b": 3.07, "gamma": 120.0}}}, "values": {"mean_surface_energy_J_per_m2": 1.15, "ionisation_energy_eV": [5.26, 7.34], "electron_affinity_eV": [4.4, 6.49], "ionisation_energy_hse06_eV": [5.45, 8.18], "electron_affinity_hse06_eV": [3.34, 6.08], "work_function_eV": [4.98, 7.06], "mean_tensile_surface_stress_averaged_over_directions_N_per_m": 1.8, "outer_atoms_move_out_from_slab_middle_A": [{"Ag": 0.16}, {"O": -0.1}]}, "ground_state": {"method": "r²SCAN", "program": "dft", "energy_above_hull_meV_per_atom": 0, "magnetic_order": "none"}, "notes_on_the_results": {"notes": ["The slab has no gap, because its faces have states of their own or charge passes between them. Moments or a larger reconstruction could open a gap and lower the energy.", "The band edges in HSE06 rest on its gap for the crystal, of 2.11 eV. In our tests on eight semiconductors of Ru or Ir, HSE06's gaps were 0.3 eV wider than measured on average, and r²SCAN's were the nearer in six.", "HSE06 was run on a mesh that is coarse for a slab with no gap, so its band edges are less sure.", "HSE06 changes the step in potential across the face by 0.7 eV, far more than usual, so its band edges are less sure."]}, "run_times": {"this_property": ["The learned potential PET-OMat, first guess at the structure, which DFT may not use (4 atoms): 9 s on 4 vCPUs (AMD EPYC).", "The learned potential PET-OMat, screening and relaxations of candidate slabs, 3 runs (at most 128 atoms): from 54 s (1 face) to 3.5 min (12 faces) on 16 vCPUs (AMD EPYC), summing to 5.5 min.", "r²SCAN single point, 7 runs: from 8 s (4 atoms, 600 k-points) to 23 s (4 atoms, 3,564 k-points) on 4 vCPUs (AMD EPYC), summing to 1.8 min.", "r²SCAN single point, 8 runs: from 11 s (16 atoms, 324 k-points, cell with vacuum) to 87 s (64 atoms, 90 k-points, cell with vacuum) on 16 vCPUs (AMD EPYC), summing to 4.3 min.", "r²SCAN relaxation in a fixed cell (12 atoms, 64 k-points, cell with vacuum, 5 steps): 17 s on 4 vCPUs (AMD EPYC).", "r²SCAN relaxation in a fixed cell, 7 runs (cell with vacuum): from 7 s (12 atoms, 144 k-points, 4 steps) to 93 s (48 atoms, 16 k-points, 15 steps) on 16 vCPUs (AMD EPYC), summing to 5.0 min.", "HSE06 single point with band energies (4 atoms, 432 k-points, bands at 4 k-points): 14 s on 16 vCPUs (AMD EPYC).", "r²SCAN single point with band energies (4 atoms, 432 k-points, bands at 1 k-point): 5 s on 4 vCPUs (AMD EPYC).", "r²SCAN single point with band energies (32 atoms, 50 k-points, bands at 28 k-points, cell with vacuum): 27 s on 16 vCPUs (AMD EPYC).", "HSE06 single point, 2 runs (cell with vacuum): 47 s (12 atoms, 49 k-points) and 3.7 min (24 atoms, 18 k-points) on 16 vCPUs (AMD EPYC).", "HSE06 single point, unfinished (48 atoms, 14 k-points, cell with vacuum): 5.0 h on 16 vCPUs (AMD EPYC).", "Together these used 86 vCPU-hours.", "These runs were for 3 cuts of its faces together."]}}